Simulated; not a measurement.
{"formula": "Ca5Co2Sc2O12", "space_group": "C2", "property": "band gap", "method": {"name": "HSE06, without phonons or spin–orbit coupling", "program": "dft", "known_error": "In our tests on 44 magnetic insulators of 3d metals, HSE06 missed the measured gap, mostly an edge of absorption, by 0.7 eV on average, and was usually too wide."}, "notes": ["Excitations within a partly filled d shell can absorb light far below this gap.", "Coordinates of k are in the reciprocal axes of the conventional cell.", "The remaining notes are on the crystal's structure and ground state.", "r²SCAN+U can choose the wrong magnetic order, or give one to a crystal that really has none."], "caution": "The crystal's structure or ground state is in some doubt; see the notes after the results.", "structure": {"cell": {"a": 8.918, "b": 9.093, "c": 6.33, "beta": 94.89}, "sites": [["Ca", "2a", 0, 0, 0], ["Ca", "4c", 0.1827, 0.5441, 0.6266], ["Ca", "4c", 0.1896, 0.6835, 0.1394], ["Co", "4c", 0.25, 0.8627, 0.7543], ["Sc", "2a", 0, 0.362, 0], ["Sc", "2b", 0, 0.874, 0.5], ["O", "4c", 0.0646, 0.7667, 0.7968], ["O", "4c", 0.0712, 0.4726, 0.2812], ["O", "4c", 0.1334, 0.0262, 0.6765], ["O", "4c", 0.1393, 0.197, 0.1443], ["O", "4c", 0.2144, 0.8008, 0.4672], ["O", "4c", 0.2251, 0.428, 0.9559]], "relaxed_in": "r²SCAN+U (U = 2.3 eV on Co)", "starting_structure": "a calculated one from the Materials Project"}, "values": {"band_gap_eV": 3.07, "gap_type": "indirect", "valence_top_at": "zone-boundary point k = (1, 0, −0.5)", "conduction_bottom_at": "Γ", "least_direct_gap_eV": 3.15, "least_direct_gap_at": "Γ", "sizes_of_the_largest_moments_within_atomic_spheres_μB": {"Co": 1.03}}, "ground_state": {"method": "r²SCAN+U", "program": "dft", "energy_above_hull_meV_per_atom": 71, "band_gap_eV": 1.86, "magnetic_order": "antiferromagnetic", "kind_of_order_is_decided_in_this_method": false}, "notes_on_the_results": {"notes": ["The remaining notes are on the crystal's structure and ground state.", "The magnetic order is undecided, since the lowest states are too close to rank with confidence.", "The gap depends on the order: in r²SCAN+U and on the same k-points, another state, with a net moment of 2.0 μB per formula unit, has a gap that is 0.09 eV narrower."]}, "run_times": {"this_property": ["HSE06 single point (21 atoms, 32 k-points, spin-polarised): 1.7 min on 16 vCPUs (AMD EPYC)."]}}